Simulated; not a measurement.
{"formula": "Y3CoIn3Ge2", "space_group": "P-62m", "property": "relaxed structure and formation energy", "method": {"name": "r²SCAN", "program": "dft", "known_error": "On magnetic metals in our tests, it missed measured formation enthalpies by 0.08 eV per atom and volumes by 2% on average. Its competing phases and elements may have used any of our builds. Put on one zero, their energies agreed within 0.13 meV per atom in nine of ten, but about one magnetic run in fifty ended in another state."}, "notes": ["A learned potential took the relaxation's first steps, and DFT finished it. No distortion of lower symmetry was looked for, except any that an order of spins or orbitals brings, so the crystal may be unstable against one.", "The hull is built from a list of measured and predicted phases of these elements, in the same method. Most of those were relaxed by a learned potential and then loosely by DFT, which in a few left the potential's cell as it was.", "In our tests the cohesive energies of 22 transition metals missed by 0.4 eV per atom on average, and a compound carries its elements' errors in proportion.", "The states at the Fermi level are averaged over about 0.1 eV.", "Our list of phases has no other structure of this formula, so none was compared.", "r²SCAN puts the magnetic metals Cr, Fe and Co too low in energy beside many of their compounds, so one that has been made can seem unstable, most of all where that element is among its competing phases. In our tests, the formation energies of CoSb, Co₂P, Zr₂Co, HfCo₂, FeGe, FeSi and Cr₃Si lay about 0.1 to 0.2 eV per atom above measured ones, but those of Pt's alloys with Cr or Fe (CrPt₃, FePt, FePt₃ and Fe₃Pt) lay about as far below.", "r²SCAN can give a metal moments that are too large, or that the real one lacks, and can choose the wrong order."], "values": {"formation_energy_eV_per_atom": -0.659, "energy_above_hull_meV_per_atom": 28, "cohesive_energy_eV_per_atom": 4.22, "band_gap_eV": 0.0, "states_at_fermi_level_per_eV_per_atom": 0.24, "unenhanced_sommerfeld_coefficient_mJ_per_K2_per_mol_of_atoms": 0.56, "density_g_per_cm3": 6.99, "volume_Å3_per_atom": 21.52, "magnetic_order": "antiferromagnetic", "kind_of_order_is_decided_in_this_method": true, "net_moment_μB_per_formula_unit": 0.0, "dimensions_of_bonding": 3, "is_polar": false, "nearest_neighbours_Å": {"Co–In": 2.74, "In–Ge": 2.82, "Y–Co": 2.91}, "neighbours": {"Y": "1 Co at 2.91 Å, 4 Ge at 3.07 Å and 6 In (4 at 3.30 and 2 at 3.37 Å)", "Co": "6 In at 2.74 Å and 3 Y at 2.91 Å", "In": "2 Co at 2.74 Å, 2 Ge at 2.82 Å, 2 In at 3.02 Å and 6 Y (4 at 3.30 and 2 at 3.37 Å)", "Ge": "3 In at 2.82 Å and 6 Y at 3.07 Å"}, "shortest_distances_of_other_pairs_Å": {"Y–Y": 3.85}, "lowest_mixture_of_other_formulas": [{"formula": "Y4Co2InGe4", "space_group": "C2/m", "share_of_atoms": 0.611, "formation_energy_eV_per_atom": -0.773, "structure_is_from": "OQMD"}, {"formula": "YIn3", "space_group": "Pm-3m", "share_of_atoms": 0.278, "formation_energy_eV_per_atom": -0.528, "structure_is_from": "the Materials Project"}, {"formula": "Y3In5", "space_group": "Pnma", "share_of_atoms": 0.111, "formation_energy_eV_per_atom": -0.621, "structure_is_from": "the Materials Project"}], "energy_above_that_mixture_meV_per_atom": 28}, "structure": {"cell": {"a": 7.269, "c": 4.234}, "sites": [["Y", "3f", 0.4002, 0, 0], ["Co", "1a", 0, 0, 0], ["In", "3g", 0.7602, 0, 0.5], ["Ge", "2d", "1/3", "2/3", 0.5]], "relaxed_in": "r²SCAN", "before_relaxation": {"source": "a calculated one from the Alexandria database", "space_group": "P-62m", "cell": {"a": 7.305, "c": 4.237}, "sites": [["Y", "3f", 0.4006, 0, 0], ["Co", "1a", 0, 0, 0], ["In", "3g", 0.7612, 0, 0.5], ["Ge", "2d", "1/3", "2/3", 0.5]]}}, "notes_on_the_results": {"notes": ["The formation energy is relative to hcp Y (ferromagnetic in r²SCAN, unlike the real metal; the moments lower that metal by about 40 meV per Y atom), ferromagnetic fcc Co (lower in r²SCAN than its usual form), tetragonal In and diamond Ge.", "Its electrons could fill whole bands, but these overlap the next by at least 1.18 eV."]}, "run_times": {"relaxation_and_ground_state": ["The learned potential PET-OMat, first guess at the structure, which DFT may not use (9 atoms): 7 s on 4 vCPUs (AMD EPYC).", "r²SCAN single point, 10 runs (9 atoms): from 14 s (225 k-points, light settings) to 71 s (588 k-points, spin-polarised) on 4 vCPUs (AMD EPYC), summing to 6.5 min.", "r²SCAN single point, 6 runs (spin-polarised): from 13 s (18 atoms, 5×5×5 k-mesh, light settings) to 99 s (36 atoms, 120 k-points, light settings) on 16 vCPUs (AMD EPYC), summing to 3.7 min.", "r²SCAN relaxation, 3 runs (spin-polarised, 4 steps): from 15 s (9 atoms, 225 k-points) to 17 s (18 atoms, 5×5×5 k-mesh) on 16 vCPUs (AMD EPYC), summing to 48 s.", "r²SCAN single point with band energies (18 atoms, 294 k-points, bands at 72 k-points, spin-polarised): 55 s on 16 vCPUs (AMD EPYC).", "Together these used 1.9 vCPU-hours."]}}